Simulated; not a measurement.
{"formula": "Cs3ScF6", "space_group": "P2_1/c", "property": "spin–orbit splittings at the band edges", "method": {"name": "r²SCAN with spin–orbit coupling", "program": "dft", "known_error": "In our tests on 11 semiconductors with no atom heavier than tellurium, r²SCAN's split-off energies were typically 5% under the measured ones (in Carrier and Wei, arXiv:cond-mat/0403409), while its gaps are usually too narrow, and its spin splittings have had only one test against measurement (Sakano et al., arXiv:1205.3005)."}, "notes": ["The bands, and so the gap, were made self-consistent with spin–orbit coupling, with no atom moved.", "The crystal has an inversion, which with time reversal keeps every level twofold, so no band's spins are split.", "Coordinates of k are in the reciprocal axes of the conventional cell.", "The remaining notes are on the crystal's structure and ground state.", "The gap of a halide in r²SCAN is typically 25 to 35% too narrow, by our tests."], "values": {"r²SCAN_gap_without_the_coupling_eV": 7.3, "r²SCAN_gap_with_the_coupling_eV": 7.29, "valence_top_at": "zone-boundary point k = (0.5, 0, −1)", "conduction_bottom_at": "Γ", "valence_spin_splitting_meV": 0, "valence_spin_splitting_coefficient_α_eV_Å": 0, "conduction_spin_splitting_meV": 0, "conduction_spin_splitting_coefficient_α_eV_Å": 0}, "structure": {"cell": {"a": 6.819, "b": 6.786, "c": 11.867, "beta": 126.41}, "sites": [["Cs", "2a", 0, 0, 0], ["Cs", "4e", 0.2437, 0.0271, 0.7524], ["Sc", "2d", 0.5, 0, 0.5], ["F", "4e", 0.2327, 0.1848, 0.4601], ["F", "4e", 0.2742, 0.7675, 0.449], ["F", "4e", 0.3781, 0.0263, 0.298]], "relaxed_in": "r²SCAN", "starting_structure": "a guess, made by putting other elements into a known structure and scaling its cell"}, "ground_state": {"method": "r²SCAN", "program": "dft", "energy_above_hull_meV_per_atom": 0, "magnetic_order": "none"}, "notes_on_the_results": {"notes": ["Without the coupling, neither edge is a threefold level that lies clear of the other bands, so no split-off energy is given."]}, "run_times": {"this_property": ["r²SCAN+SOC single point with band energies (20 atoms, 24 k-points, with a search for the band edges over many further k-points): 16 s on 16 vCPUs (AMD EPYC)."]}}